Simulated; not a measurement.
{"series": "Binding of NH₃, to give M(III) with 4 × ammonia, at a net charge of +3", "what_changes": "the element M", "about": "These values are gathered from the members' own records, and the series may have further members that aren't given here. A pair of members is compared in the methods that have both. The methods disagree on it if two put it in opposite orders, each by more than any stated margin, and it's otherwise too close to tell if one is within that margin. Signs are counted likewise. A percentage is null where the mean size is within the margin. Agreement between methods doesn't show that they're right.", "quantities": [{"quantity": "log₁₀ K of binding, with 12 outer waters", "methods_and_checks": ["Single points in def2-TZVPD and SMD water, with any CCSD(T) in a local approximation (DLPNO) and near its basis limit, on B3LYP-D4's structures and vibrations of the lowest forms that a learned potential proposed, at 25 °C. Any CCSD(T) has ωB97M-V's outer waters. All methods share their arrangements, which scatter by about 6 kJ/mol a solute, so small differences between members may be chance. Against 553 binding constants that were measured, or follow from measured constants, ωB97M-V's values with 12 outer waters were 2.5 powers of ten off on average (50% of their mean size), with a mean error of +1.8. The other methods' average misses were: PBE0-D3(BJ) 3.3, r²SCAN-D4 2.9, CCSD(T) 2.5 (on 131). Between like-charged cases that differ only in the ion or the ligand, the 2741 changes were off by 67% of their measured mean size, and 92% of the 1754 of a power of ten or more had the right sign. Within one oxidation state, the 2708 changes were off by 67% of their measured mean size, and 92% of the 1736 of a power of ten or more had the right sign. The check of ωB97M-V, whose marks were 2 powers of ten, 50% and 85%, was missed."], "members": [{"member": "Cr", "note": "[Cr(NH₃)₃(H₂O)₃]³⁺ + NH₃ ⇌ [Cr(NH₃)₄(H₂O)₂]³⁺ + H₂O.", "ωB97M-V": 3.9, "PBE0-D3(BJ)": 3.8, "r²SCAN-D4": 2.4}, {"member": "Fe", "note": "[Fe(NH₃)₃(H₂O)₃]³⁺ + NH₃ ⇌ [Fe(NH₃)₄(H₂O)₂]³⁺ + H₂O.", "ωB97M-V": 2.0, "PBE0-D3(BJ)": 2.1, "r²SCAN-D4": 0.4}, {"member": "Co", "note": "[Co(NH₃)₃(H₂O)₃]³⁺ + NH₃ ⇌ [Co(NH₃)₄(H₂O)₂]³⁺ + H₂O. Its record lists a doubt.", "ωB97M-V": 7.2, "PBE0-D3(BJ)": 7.5, "r²SCAN-D4": 6.8, "CCSD(T)": 7.2}, {"member": "Ga", "note": "[Ga(NH₃)₃(H₂O)₃]³⁺ + NH₃ ⇌ [Ga(NH₃)₄(H₂O)₂]³⁺ + H₂O.", "ωB97M-V": 2.4, "PBE0-D3(BJ)": 2.6, "r²SCAN-D4": 2.1, "CCSD(T)": 2.7}, {"member": "Ru", "note": "[Ru(NH₃)₃(H₂O)₃]³⁺ + NH₃ ⇌ [Ru(NH₃)₄(H₂O)₂]³⁺ + H₂O.", "ωB97M-V": 7.3, "PBE0-D3(BJ)": 8.6, "r²SCAN-D4": 8.3}, {"member": "Rh", "note": "[Rh(NH₃)₃(H₂O)₃]³⁺ + NH₃ ⇌ [Rh(NH₃)₄(H₂O)₂]³⁺ + H₂O.", "ωB97M-V": 10.2, "PBE0-D3(BJ)": 10.2, "r²SCAN-D4": 9.3, "CCSD(T)": 10.8}, {"member": "In", "note": "[In(NH₃)₃(H₂O)₃]³⁺ + NH₃ ⇌ [In(NH₃)₄(H₂O)₂]³⁺ + H₂O.", "ωB97M-V": 5.4, "PBE0-D3(BJ)": 5.0, "r²SCAN-D4": 3.5, "CCSD(T)": 5.6}, {"member": "Ir", "note": "[Ir(NH₃)₃(H₂O)₃]³⁺ + NH₃ ⇌ [Ir(NH₃)₄(H₂O)₂]³⁺ + H₂O.", "ωB97M-V": 8.5, "PBE0-D3(BJ)": 9.2, "r²SCAN-D4": 9.1, "CCSD(T)": 9.4}, {"member": "Au", "note": "[Au(NH₃)₃(H₂O)]³⁺ + NH₃ ⇌ [Au(NH₃)₄]³⁺ + H₂O.", "ωB97M-V": 9.7, "PBE0-D3(BJ)": 8.6, "r²SCAN-D4": 7.5, "CCSD(T)": 10.7}, {"member": "Bi", "note": "[Bi(NH₃)₃(H₂O)₅]³⁺ + NH₃ ⇌ [Bi(NH₃)₄(H₂O)₄]³⁺ + H₂O.", "ωB97M-V": 4.7, "PBE0-D3(BJ)": 5.7, "r²SCAN-D4": 4.5, "CCSD(T)": 4.8}], "agreement": {"margin": 0.5, "all methods": {"on_each_member's_sign": {"agree": 9, "disagree": 0, "too_close_to_tell": 1}, "on_each_pair's_order": {"agree": 37, "disagree": 3, "too_close_to_tell": 5}}, "PBE0-D3(BJ) against ωB97M-V": {"on_each_member's_sign": {"agree": 10, "disagree": 0}, "on_each_pair's_order": {"agree": 39, "disagree": 2, "too_close_to_tell": 4}, "mean_difference": 0.2, "mean_absolute_difference_as_percent_of_the_mean_size": 8.5, "mean_absolute_difference_in_changes_between_members_as_percent_of_their_mean_size": 23.1}, "r²SCAN-D4 against ωB97M-V": {"on_each_member's_sign": {"agree": 9, "disagree": 0, "too_close_to_tell": 1}, "on_each_pair's_order": {"agree": 37, "disagree": 3, "too_close_to_tell": 5}, "mean_difference": -0.74, "mean_absolute_difference_as_percent_of_the_mean_size": 17.3, "mean_absolute_difference_in_changes_between_members_as_percent_of_their_mean_size": 36.4}, "CCSD(T) against ωB97M-V": {"on_each_member's_sign": {"agree": 7, "disagree": 0}, "on_each_pair's_order": {"agree": 20, "disagree": 0, "too_close_to_tell": 1}, "mean_difference": 0.443, "mean_absolute_difference_as_percent_of_the_mean_size": 6.4, "mean_absolute_difference_in_changes_between_members_as_percent_of_their_mean_size": 13.7}}}, {"quantity": "log₁₀ K of binding, with no outer waters", "methods_and_checks": ["Single points in def2-TZVPD and SMD water, with any CCSD(T) in a local approximation (DLPNO) and near its basis limit, on B3LYP-D4's structures and vibrations of the lowest forms that a learned potential proposed, at 25 °C. Each species' form was chosen by ωB97M-V, allowing for outer waters, and so needn't be its lowest without them, or in another method. Against 553 binding constants that were measured, or follow from measured constants, ωB97M-V's values with no outer waters were 9.3 powers of ten off on average (185% of their mean size), with a mean error of +9.3. The other methods' average misses were: PBE0-D3(BJ) 10.0, r²SCAN-D4 10.1, LC-ωPBE-D3(BJ) 10.4, CCSD(T) 9.1 (on 188). Between like-charged cases that differ only in the ion or the ligand, the 2741 changes were off by 121% of their measured mean size, and 93% of the 1754 of a power of ten or more had the right sign. Within one oxidation state, the 2708 changes were off by 120% of their measured mean size, and 93% of the 1736 of a power of ten or more had the right sign. The check of ωB97M-V, whose marks were 2 powers of ten, 50% and 85%, was missed."], "members": [{"member": "Cr", "note": "[Cr(NH₃)₃(H₂O)₃]³⁺ + NH₃ ⇌ [Cr(NH₃)₄(H₂O)₂]³⁺ + H₂O.", "ωB97M-V": 6.3, "PBE0-D3(BJ)": 7.2, "r²SCAN-D4": 6.5, "LC-ωPBE-D3(BJ)": 7.4}, {"member": "Fe", "note": "[Fe(NH₃)₃(H₂O)₃]³⁺ + NH₃ ⇌ [Fe(NH₃)₄(H₂O)₂]³⁺ + H₂O.", "ωB97M-V": 4.4, "PBE0-D3(BJ)": 5.2, "r²SCAN-D4": 4.5, "LC-ωPBE-D3(BJ)": 5.4}, {"member": "Co", "note": "[Co(NH₃)₃(H₂O)₃]³⁺ + NH₃ ⇌ [Co(NH₃)₄(H₂O)₂]³⁺ + H₂O. Its record lists a doubt.", "ωB97M-V": 8.7, "PBE0-D3(BJ)": 9.6, "r²SCAN-D4": 9.1, "LC-ωPBE-D3(BJ)": 10.0, "CCSD(T)": 8.7}, {"member": "Ga", "note": "[Ga(NH₃)₃(H₂O)₃]³⁺ + NH₃ ⇌ [Ga(NH₃)₄(H₂O)₂]³⁺ + H₂O.", "ωB97M-V": 6.3, "PBE0-D3(BJ)": 7.2, "r²SCAN-D4": 6.5, "LC-ωPBE-D3(BJ)": 7.4, "CCSD(T)": 6.7}, {"member": "Ru", "note": "[Ru(NH₃)₃(H₂O)₃]³⁺ + NH₃ ⇌ [Ru(NH₃)₄(H₂O)₂]³⁺ + H₂O.", "ωB97M-V": 9.7, "PBE0-D3(BJ)": 10.8, "r²SCAN-D4": 10.4, "LC-ωPBE-D3(BJ)": 10.9}, {"member": "Rh", "note": "[Rh(NH₃)₃(H₂O)₃]³⁺ + NH₃ ⇌ [Rh(NH₃)₄(H₂O)₂]³⁺ + H₂O.", "ωB97M-V": 11.0, "PBE0-D3(BJ)": 12.1, "r²SCAN-D4": 11.3, "LC-ωPBE-D3(BJ)": 12.1, "CCSD(T)": 11.6}, {"member": "In", "note": "[In(NH₃)₃(H₂O)₃]³⁺ + NH₃ ⇌ [In(NH₃)₄(H₂O)₂]³⁺ + H₂O.", "ωB97M-V": 6.2, "PBE0-D3(BJ)": 7.0, "r²SCAN-D4": 6.3, "LC-ωPBE-D3(BJ)": 7.1, "CCSD(T)": 6.3}, {"member": "Ir", "note": "[Ir(NH₃)₃(H₂O)₃]³⁺ + NH₃ ⇌ [Ir(NH₃)₄(H₂O)₂]³⁺ + H₂O.", "ωB97M-V": 11.7, "PBE0-D3(BJ)": 12.8, "r²SCAN-D4": 12.0, "LC-ωPBE-D3(BJ)": 12.8, "CCSD(T)": 12.6}, {"member": "Au", "note": "[Au(NH₃)₃(H₂O)]³⁺ + NH₃ ⇌ [Au(NH₃)₄]³⁺ + H₂O.", "ωB97M-V": 16.0, "PBE0-D3(BJ)": 17.1, "r²SCAN-D4": 16.2, "LC-ωPBE-D3(BJ)": 17.2, "CCSD(T)": 17.0}, {"member": "Bi", "note": "[Bi(NH₃)₃(H₂O)₅]³⁺ + NH₃ ⇌ [Bi(NH₃)₄(H₂O)₄]³⁺ + H₂O.", "ωB97M-V": 3.5, "PBE0-D3(BJ)": 4.6, "r²SCAN-D4": 4.0, "LC-ωPBE-D3(BJ)": 4.3, "CCSD(T)": 3.6}], "agreement": {"margin": 0.5, "all methods": {"on_each_member's_sign": {"agree": 10, "disagree": 0}, "on_each_pair's_order": {"agree": 41, "disagree": 0, "too_close_to_tell": 4}}, "PBE0-D3(BJ) against ωB97M-V": {"on_each_member's_sign": {"agree": 10, "disagree": 0}, "on_each_pair's_order": {"agree": 42, "disagree": 0, "too_close_to_tell": 3}, "mean_difference": 0.98, "mean_absolute_difference_as_percent_of_the_mean_size": 11.7, "mean_absolute_difference_in_changes_between_members_as_percent_of_their_mean_size": 3.3}, "r²SCAN-D4 against ωB97M-V": {"on_each_member's_sign": {"agree": 10, "disagree": 0}, "on_each_pair's_order": {"agree": 41, "disagree": 0, "too_close_to_tell": 4}, "mean_difference": 0.3, "mean_absolute_difference_as_percent_of_the_mean_size": 3.6, "mean_absolute_difference_in_changes_between_members_as_percent_of_their_mean_size": 4.8}, "LC-ωPBE-D3(BJ) against ωB97M-V": {"on_each_member's_sign": {"agree": 10, "disagree": 0}, "on_each_pair's_order": {"agree": 42, "disagree": 0, "too_close_to_tell": 3}, "mean_difference": 1.08, "mean_absolute_difference_as_percent_of_the_mean_size": 12.9, "mean_absolute_difference_in_changes_between_members_as_percent_of_their_mean_size": 3.8}, "CCSD(T) against ωB97M-V": {"on_each_member's_sign": {"agree": 7, "disagree": 0}, "on_each_pair's_order": {"agree": 20, "disagree": 0, "too_close_to_tell": 1}, "mean_difference": 0.443, "mean_absolute_difference_as_percent_of_the_mean_size": 4.9, "mean_absolute_difference_in_changes_between_members_as_percent_of_their_mean_size": 9.6}}}, {"quantity": "the product's shortest bond from the centre to that ligand, in Å", "methods_and_checks": ["B3LYP-D4 in C-PCM water, with no outer waters. Each species' form was chosen by ωB97M-V, allowing for outer waters, and so needn't be its lowest without them, or in another method."], "members": [{"member": "Cr", "note": "In [Cr(NH₃)₄(H₂O)₂]³⁺.", "B3LYP-D4": 2.056}, {"member": "Fe", "note": "In [Fe(NH₃)₄(H₂O)₂]³⁺.", "B3LYP-D4": 2.131}, {"member": "Co", "note": "In [Co(NH₃)₄(H₂O)₂]³⁺.", "B3LYP-D4": 1.931}, {"member": "Ga", "note": "In [Ga(NH₃)₄(H₂O)₂]³⁺.", "B3LYP-D4": 2.053}, {"member": "Ru", "note": "In [Ru(NH₃)₄(H₂O)₂]³⁺.", "B3LYP-D4": 2.071}, {"member": "Rh", "note": "In [Rh(NH₃)₄(H₂O)₂]³⁺.", "B3LYP-D4": 2.037}, {"member": "In", "note": "In [In(NH₃)₄(H₂O)₂]³⁺.", "B3LYP-D4": 2.242}, {"member": "Ir", "note": "In [Ir(NH₃)₄(H₂O)₂]³⁺.", "B3LYP-D4": 2.062}, {"member": "Au", "note": "In [Au(NH₃)₄]³⁺.", "B3LYP-D4": 2.054}, {"member": "Bi", "note": "In [Bi(NH₃)₄(H₂O)₄]³⁺.", "B3LYP-D4": 2.407}]}]}